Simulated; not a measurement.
{"formula": "TiNi5", "space_group": "Cmmm", "property": "magnetic ground state among collinear orders", "method": {"name": "r²SCAN", "program": "dft", "known_error": "On metals of V to Ni other than oxides and halides in our tests, it told rightly whether a magnet has a net moment or is an antiferromagnet in 82 of 96, made strong magnets' net moments 14% too large on average, and gave moments to 13 of 22 that have no magnetic order. Its competing phases and elements may have used any of our builds. Put on one zero, their energies agreed within 0.13 meV per atom in nine of ten, but about one magnetic run in fifty ended in another state."}, "notes": ["The moments are spins alone, and a site's is that within a sphere whose radius is about 0.4 of its atom's shortest bond.", "A label such as Ni1 counts that element's sites, in the structure's order.", "Moments that are too large can reverse the polarisation's sign, as they do in iron.", "In our tests r²SCAN made most magnetic metals' net moments too large, a few by over half. A weak moment can be several times too large, and even a large one may not be real."], "caution": "Some of these results are doubtful; see the notes after them.", "values": {"magnetic_order": "ferromagnetic", "kind_of_order_is_decided_in_this_method": true, "net_moment_μB_per_formula_unit": 1.34, "magnetisation_T": 0.23, "site_moments_μB": {"Ti": -0.15, "Ni1": 0.26, "Ni2": 0.4, "Ni3": 0.32}, "spin_polarisation_at_fermi_level_percent": -56, "list_of_orders": [{"order": "parallel spins", "energy_meV_per_magnetic_atom": 0}, {"order": "no moments", "energy_meV_per_magnetic_atom": 4.8}]}, "structure": {"cell": {"a": 3.53, "b": 10.608, "c": 3.562}, "sites": [["Ti", "2a", 0, 0, 0], ["Ni", "2c", 0.5, 0, 0.5], ["Ni", "4i", 0, 0.3336, 0], ["Ni", "4j", 0, 0.1706, 0.5]], "relaxed_in": "r²SCAN", "starting_structure": "a calculated one from the Alexandria database"}, "ground_state": {"method": "r²SCAN", "program": "dft", "energy_above_hull_meV_per_atom": 47}, "notes_on_the_results": {"notes": ["By their coarse meshes of k-points, the list's energies can be several meV off.", "The polarisation is averaged over about 0.1 eV, and is negative since it favours the minority spin.", "DFT often gives a metal weak moments that the real one lacks, so this one's may not be real.", "This is the lowest state found from 31 collinear starts. The list's distances and energies, per Ni, are from rougher runs with fewer k-points, on the structure relaxed from parallel spins. With the two compared states relaxed and with the full k-points, the best other state lies 4.9 meV per Ni higher."]}}